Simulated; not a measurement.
{"formula": "CdSiAsP", "space_group": "I2_12_12_1", "property": "point defect", "of": {"defect": "As on Si's site"}, "method": {"name": "r²SCAN supercell at one k-point, searched from several starting structures in PBEsol, corrected for its size, and set against HSE06's band edges", "program": "VASP 6.6.1, with our DFT code for the band edges and the permittivity, and pydefect 0.10.1 for the correction", "known_error": "This sort of defect wasn't checked systematically, but donors' levels deeper than 0.1 eV were 0.4 eV from measured ones on average, and anion vacancies' 0.6 eV; formation energies were 0.5 eV off for Schottky and Frenkel pairs, nearly all in halides, and a like calculation of neutral oxygen vacancies was 0.8 eV off."}, "notes": ["Charges from +1 to −1 were calculated, in a supercell of 48 atoms whose images lie 10.7 Å apart. There, at one mean-value k-point, away from Γ, VASP relaxed nine defect structures with PBEsol, and then, with r²SCAN, the best at each charge that the defect held. A relaxation stops, often at its first step in the second functional, once it is predicted to gain under 4 meV more in the first or 8 meV in the second, and that gain is counted. One that runs out of steps may have up to 50 meV left. The size correction (after Kumagai and Oba) uses a static permittivity of 12.6 to 13.2 by axis.", "Only the nearest neighbours are listed, so longer bonds may be left out.", "The remaining notes are on the crystal's structure and ground state.", "The gap in r²SCAN is typically 20 to 30% too narrow, by our tests."], "values": {"host_band_gap_eV": 1.85, "stable_charges": [1, 0, -1], "transition_levels": [{"charges": "+1/0", "above_valence_band_eV": 1.24, "below_conduction_band_eV": 0.61}, {"charges": "0/-1", "above_valence_band_eV": 1.54, "below_conduction_band_eV": 0.31}], "formation_energy_with_fermi_level_at_valence_band_top_eV": {"+1": 0.22, "0": 1.45, "-1": 2.99}, "formation_energy_with_fermi_level_in_mid_gap_eV": 1.14, "growth_for_these_energies": {"favours_the_defect": "most", "chemical_potentials_from_elements_at_0_K_eV": {"As": 0.0, "Si": -0.37}, "in_equilibrium_with": ["the phases into which the crystal would decompose, in its place", "elemental As", "solid CdSiP₂ from the Materials Project", "solid CdAs₂ from the Materials Project"]}, "opposite_growth": {"chemical_potentials_from_elements_at_0_K_eV": {"As": -0.39, "Si": 0.0}, "in_equilibrium_with": ["the phases into which the crystal would decompose, in its place", "elemental Si", "solid CdSiP₂ from the Materials Project", "solid Cd₃As₂ from the Materials Project"], "adds_to_formation_energy_eV": 0.76}, "unpaired_electrons": {"+1": 0, "0": 1, "-1": 0}, "capture_of_a_carrier": {"charge_before": 0, "captures": "hole", "zero_phonon_line_eV": 1.24, "relaxation_energy_eV": 0.2, "mean_phonon_energy_meV": 32, "huang_rhys_factor": 6.2, "classical_barrier_to_nonradiative_capture_eV": 1.35, "emission_peak_if_radiative_eV": 1.04, "emission_width_at_300_K_eV": 0.25}}, "structure": {"cell": {"a": 5.766, "b": 5.846, "c": 10.705}, "sites": [["Cd", "4c", 0, 0.25, 0.1173], ["Si", "4c", 0, 0.25, 0.6208], ["As", "4a", 0.2884, 0, 0.25], ["P", "4b", 0.25, 0.5485, 0]], "relaxed_in": "r²SCAN", "starting_structure": "a calculated one, made by putting other elements into a structure from the Materials Project or the Crystallography Open Database and relaxing it with the learned potential PET-OMat"}, "ground_state": {"method": "r²SCAN", "program": "our DFT code", "energy_above_hull_meV_per_atom": 6, "magnetic_order": "none"}, "notes_on_the_results": {"notes": ["Aligned by the mean electrostatic potential, HSE06's valence-band top lies 0.25 eV below r²SCAN's, and its conduction-band bottom 0.11 eV above r²SCAN's, whose gap is 1.49 eV with the supercell's settings. Unless it is said below, a deep level stays put while those edges move, so its depth changes by that edge's shift.", "At a charge of +1, it has 2 P at 2.34 Å and 2 As at 2.45 Å, where Si had 2 P at 2.27 Å and 2 As at 2.35 Å. At a charge of 0, with one unpaired electron and 76% of the atoms' spin on two P and three As, it has 2 P at 2.42 Å and 2 As at 2.50 Å, where Si had 2 P at 2.27 Å and 2 As at 2.35 Å. At a charge of −1, it has 2 P at 2.46 to 2.54 Å and 2 As at 2.51 to 2.57 Å, where Si had 2 P at 2.27 Å and 2 As at 2.35 Å.", "These energies put the crystal 6 meV per atom above its competing phases of other formulas, which is within the functional's error, so it is taken as level with them, which narrows the chemical potentials' range or fixes them.", "At a charge of 0 the defect can capture a hole from the valence-band top, which frees 1.24 eV. The atoms then move, by 2.6 amu^½ Å in mass-weighted distance, and give 0.20 eV to phonons, so the emission peaks at 1.04 eV. Of that relaxation, 0.03 eV is the correction for the cell's size, mostly for the ions' polarisation beyond it. The motion and its forces are only those within the cell. By the forces that set off that motion, the phonons' mean energy is 32 meV, and so the Huang–Rhys factor is 6.2. That makes the band 0.19 eV wide at half its height in the cold, and 0.25 eV at 300 K. The two states' parabolas cross 1.4 eV up, which is the classical barrier to capture without light. Any error in HSE06's gap passes into these energies. Stiff modes rule the phonons' mean energy, so the Huang–Rhys factor is a lower bound. In our tests in GaN, this method's emission peaks were 0.15 to 0.9 eV too low."]}, "run_times": {"this_property": ["Our DFT code, r²SCAN single point (8 atoms, 72 k-points): 8 s on 4 vCPUs (AMD EPYC).", "Our DFT code, HSE06 single point with band energies (8 atoms, 75 k-points, bands at 5 k-points): 75 s on 16 vCPUs (AMD EPYC).", "Our DFT code, r²SCAN single point with band energies (8 atoms, 5×5×5 k-mesh, bands at 4 k-points): 13 s on 4 vCPUs (AMD EPYC).", "Our DFT code, r²SCAN DFPT Γ-point phonons, permittivity and Born charges with their ground state (8 atoms, 128 k-points, further k-points of its own for the field's response): 43 s on 16 vCPUs (AMD EPYC).", "pydefect, finite-size charge corrections, 10 runs: 2 to 3 s each on 4 vCPUs, summing to 25 s.", "Its runs, timed or not, include those on the perfect crystal, and any on an element, but not those behind its hull of competing phases."]}}